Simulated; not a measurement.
{"formula": "Cr3Si", "space_group": "Pm-3n", "property": "the elastic constants, and the bulk, shear and Young's moduli", "method": {"name": "small strains, starting from the crystal as relaxed in revTPSS", "program": "VASP 6.6.1", "run_in": "revTPSS", "as_run": ["VASP strained the relaxed crystal, in revTPSS."], "in_general": "The cell is strained slightly along each independent direction, its atoms are relaxed, and the elastic constants are read from the stresses, in the ground state's own method and magnetic order. The moduli are Hill's means for a dense polycrystal at 0 K. They say how a perfect crystal gives at first, and nothing of when it yields or breaks. Our DFT code, VASP or ABINIT gives the forces and stresses, and our own scripts fit the constants to them. Outside our DFT code they also relax the atoms, and they correct VASP's stress for its cutoff."}, "notes": ["VASP strained the relaxed crystal, in revTPSS."], "structure": {"cell": {"a": 4.473}, "sites": [["Cr", "6c", 0.25, 0, 0.5], ["Si", "2a", 0, 0, 0]], "relaxed_in": "revTPSS", "starting_structure": "a measured one from the Crystallography Open Database"}, "values": {"bulk_modulus_in_GPa": 270, "shear_modulus_in_GPa": 172, "Young's_modulus_in_GPa": 425}, "notes_on_the_results": {"notes": ["Elastic constants in GPa (atoms relaxed under strains of about 2%): C₁₁ = 536, C₁₂ = 137, C₄₄ = 155.", "A polycrystal, by Hill's mean: bulk modulus 270 GPa, shear modulus 172 GPa, Young's modulus 425 GPa, Poisson's ratio 0.24."]}, "run_times": {"this_calculation": ["The learned potential PET-OMat, finite-difference Hessian to precondition DFT's relaxation, 2 runs (8 atoms): 13 to 14 s each on 4 vCPUs (AMD EPYC).", "VASP, revTPSS relaxation in a fixed cell for the elastic constants, 2 runs (8 atoms, 15×15×15 k-mesh): 17 min (3 steps) and 20 min (4 steps) on 32 vCPUs.", "Together these used 20 vCPU-hours."]}}